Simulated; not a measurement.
{"formula": "YHfCoAs2", "space_group": "P6_3mc", "property": "refractive index and optical absorption", "method": {"name": "r²SCAN with spin–orbit coupling, by independent particles, with the shift that would give HSE06's gap without the coupling, and without excitons, local fields or phonons", "program": "dft"}, "notes": ["Optical spectrum by independent particles, in the DFT code with r²SCAN and spin–orbit coupling, on the structure that r²SCAN relaxed, without excitons, local fields or phonons. Each transition is smeared by 0.1 eV, which limits how well an onset is placed.", "The remaining notes are on the crystal's structure and ground state.", "r²SCAN puts the magnetic metals Cr, Fe and Co too low in energy beside many of their compounds, so one that has been made can seem unstable, most of all where that element is among its competing phases."], "caution": "Some of these results are doubtful; see the notes after them.", "values": {"refractive_index_at_589_nm": null, "onset_of_direct_absorption_at_1_per_μm_eV": null}, "structure": {"cell": {"a": 4.037, "c": 13.252}, "sites": [["Y", "2b", "1/3", "2/3", 0], ["Hf", "2b", "1/3", "2/3", 0.2605], ["Co", "2a", 0, 0, 0.1797], ["As", "2a", 0, 0, 0.366], ["As", "2b", "1/3", "2/3", 0.6299]], "relaxed_in": "r²SCAN", "starting_structure": "a calculated one, made by putting other elements into a structure from the Materials Project or the Crystallography Open Database and relaxing it with the learned potential PET-OMat"}, "ground_state": {"method": "r²SCAN", "program": "dft", "energy_above_hull_meV_per_atom": 41, "magnetic_order": "none"}, "notes_on_the_results": {"notes": ["Since the unshifted direct gap with the coupling is so narrow, none of the figures in these notes is given as a value.", "Every transition is moved up by 0.14 eV, which without the coupling would make the least direct gap 0.28 eV, as in HSE06. The coupling narrows r²SCAN's least direct gap by 0.01 eV, to 0.13 eV, which the shift makes 0.27 eV. It narrows r²SCAN's band gap by 0.03 eV, and the same change turns the 0.27 eV in HSE06 into 0.24 eV.", "Averaged over polarisations, absorption reaches 1 per μm (10⁴ cm⁻¹) at 0.27 eV, which is 0.03 eV above the band gap of 0.24 eV, and 10 per μm at 0.87 eV. At 589 nm (2.10 eV) it is 47 per μm.", "Up to 7 eV, the mean ε₂, smoothed by 0.1 eV, has peaks of 14 at 0.4 eV, 26 at 1.5 eV, 14 at 3.6 eV and 11 at 5.9 eV.", "With the ions held, the mean permittivity is 34.24 in the static limit, for a long-wave index of 5.85 and a birefringence of 0.201. At 589 nm the mean refractive index is 3.60 (3.73 across c and 3.32 along c), with a birefringence of 0.415. That photon's energy lies above the direct gap, so the index there is the real part of a complex one, and can change fast with the wavelength. The mean index doesn't rise from 656 nm to 486, where it is 3.67 and 3.02, so it has no Abbe number.", "Sunlight (AM1.5G) offers 69.0 mA/cm² above the band gap of 0.24 eV, of which a film 500 nm thick on a mirror, with no reflection at its front, absorbs 68.9. With only the radiative loss of a perfect absorber with that gap, the film's efficiency would be 2.7%.", "Without the coupling, by the same functional and shift, absorption would reach 1 per μm at 0.28 eV, which is 0.01 eV above its band gap of 0.27 eV; at 589 nm the absorption would be 46 per μm and the index 3.59; the film's efficiency would be 3.8%.", "The shift exceeds the unshifted direct gap with the coupling, so the strength of the absorption near the edge is uncertain. The coupling could be strong enough here to have inverted the bands, which this crystal's symmetry wouldn't show. If it has, this isn't an ordinary insulator's spectrum. With the coupling the unshifted direct gap is under 0.15 eV. In this sum one k-point at so narrow a gap stands for its whole cell of the mesh, or is missed, so the absorption near the edge and the permittivity can be out several times over.", "The remaining notes are on the crystal's structure and ground state.", "In r²SCAN, a gap as narrow as this crystal's is often half the real one, or less."], "on_the_method": {"known_error": "Our tests don't cover a spectrum that fails its checks."}}, "run_times": {"this_property": ["r²SCAN single point (10 atoms, 72 k-points): 10 s on 4 vCPUs (AMD EPYC).", "HSE06 single point with band energies, 3 runs (10 atoms, 98 k-points): from 44 s (bands at 5 k-points) to 73 s (bands at 14 k-points) on 16 vCPUs (AMD EPYC), summing to 3.0 min.", "r²SCAN+SOC single point with band energies (10 atoms, 98 k-points, with a search for the band edges over many further k-points): 25 s on 16 vCPUs (AMD EPYC).", "r²SCAN+SOC ground state and band symmetries (10 atoms, 72 k-points): 65 s on 16 vCPUs (AMD EPYC).", "r²SCAN+SOC single point with independent-particle optics (10 atoms, 243 k-points, 15,552-point k-mesh for the optics, 304 bands): 23 min on 16 vCPUs (AMD EPYC).", "r²SCAN single point with independent-particle optics (10 atoms, 243 k-points, 15,552-point k-mesh for the optics, 152 bands): 3.4 min on 16 vCPUs (AMD EPYC).", "r²SCAN single point with independent-particle optics (10 atoms, 243 k-points, 152 bands, k·p interpolation between the k-points): 84 s on 4 vCPUs (AMD EPYC).", "Together these used 8.3 vCPU-hours."]}}